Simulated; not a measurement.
{"formula": "FrRbAu2", "space_group": "Amm2", "property": "effective masses", "method": {"name": "r²SCAN without spin–orbit coupling or phonons, as the bare bands' conductivity masses, averaged over each edge's carriers at 300 K", "program": "The DFT code and BoltzTraP2 26.3.1", "known_error": "In our tests on two lead chalcogenides, of whose gaps spin–orbit coupling takes much, masses without it were about four times the measured ones or more."}, "notes": ["A carrier's mass is the harmonic mean over directions.", "The distance to the next band is the least at one k-point, among the states within 0.1 eV of the edge.", "Coordinates of k are in the reciprocal axes of the conventional cell.", "The remaining notes are on the crystal's structure and ground state.", "Nearly all the compounds of Fr from which the hull is built are copies of like elements' compounds, so a missing competing phase is likelier than usual.", "The ground state's two gaps alone don't show whether spin–orbit coupling has inverted the bands.", "In an intermetallic compound, boride, carbide or silicide of a transition metal, the gap in r²SCAN can be too wide as well as too narrow.", "With spin–orbit coupling a gap in r²SCAN is usually too narrow, unless the bands are inverted, so it needn't be nearer the real one than the gap without."], "caution": "Some of these results are doubtful; see the notes after them.", "values": {"electron_mass_mₑ": 0.22, "electron_masses_by_direction_mₑ": {"along a": 0.14, "along c": 0.22, "along b": 0.4}, "electron_density_of_states_mass_mₑ": 0.55, "effective_density_of_conduction_states_at_300_K_per_cm3": 1e+19, "conduction_bottom_at": "near k = (0.33, 0, 1)", "distance_to_the_next_conduction_band_eV": 1.5, "hole_mass_mₑ": 0.39, "hole_masses_by_direction_mₑ": {"along c": 0.23, "along a": 0.59, "along b": 0.62}, "hole_density_of_states_mass_mₑ": 0.67, "effective_density_of_valence_states_at_300_K_per_cm3": 1.4e+19, "valence_top_at": "near k = (0, 0.44, 0)", "distance_to_the_next_valence_band_eV": 2.42}, "structure": {"cell": {"a": 4.941, "b": 4.975, "c": 12.672}, "sites": [["Fr", "2a", 0, 0, 0], ["Rb", "2b", 0.5, 0, 0.2832], ["Au", "2a", 0, 0, 0.7092], ["Au", "2b", 0.5, 0, 0.5891]], "relaxed_in": "r²SCAN", "starting_structure": "a guess, made by putting other elements into another crystal's structure, with its cell estimated from like compounds, by learned potentials and a fit to DFT's volumes"}, "ground_state": {"method": "r²SCAN", "program": "dft", "energy_above_hull_meV_per_atom": 10, "magnetic_order": "none"}, "notes_on_the_results": {"notes": ["Spin–orbit coupling, which is left out, takes much of HSE06's gap, so the real masses may be far from these, and even several times lighter.", "With spin–orbit coupling HSE06 leaves little or no gap, so the real crystal may be a semimetal without these band edges."]}, "run_times": {"this_property": ["r²SCAN single point with band energies, 7 runs (4 atoms, 160 k-points): from 24 s (bands at 2 k-points) to 95 s (bands at 320 k-points) on 4 vCPUs (Intel Xeon), summing to 8.0 min.", "BoltzTraP2, band interpolation and Boltzmann transport (4 atoms, 2 bands, 646 irreducible k-points): 44 s on 4 vCPUs (AMD EPYC).", "Together these used 35 vCPU-minutes."]}}